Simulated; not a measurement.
{"formula": "C20H32MnN6O12", "space_group": "P-1", "property": "orbital make-up of the electronic states", "method": {"name": "r²SCAN+rVV10, with Löwdin's projections of the states", "program": "our DFT code", "known_error": "In our tests on 61 crystals, our DFT code and VASP agreed within 0.05 eV on a centre and 1 point on a share nine times in ten, but another choice of orbitals often changes a share by 10 to 60% of itself, and typically moves a centre by 0.1 eV, or by 0.3 for an early metal's d and 0.7 for a metal's p."}, "notes": ["Our DFT code projects the states on free atoms' orbitals, made orthogonal by Löwdin's method, and our own script averages over energy, so counts and shares are approximate.", "A shell's centre is the mean energy of the middle 80% of its filled states, over all its element's atoms, and its marks are the means around their 10% and 90% points. Its count includes its share of the bonds, so a formally empty shell has one too.", "Energies are from the valence-band top, and states are counted down to −12 eV. A shell may have gaps between its marks, so its centre is a mean and needn't be a level. Weight in a distant band can pull a mark far out, and the centre too.", "The shares of the highest filled and the lowest empty state are means over any states that are degenerate with them. Those within 0.3 eV can differ, since a flatter band nearby can outweigh that state.", "The rest of the states lies in shells that aren't named, such as most elements' outer s, or in no orbital, as between the atoms. Most metals' empty p shells aren't projected on, so their neighbours' counts and shares take in part of that weight.", "The remaining notes are on the crystal's structure and ground state.", "Without a U, the gap in r²SCAN+rVV10 of a compound with moments on an open d shell can be several times too narrow.", "r²SCAN+rVV10 can choose the wrong magnetic order, or give one to a crystal that really has none."], "caution": "Some of these results are doubtful; see the notes after them.", "values": {"filled_shells": {"N 2p": {"electrons_per_atom": 3.3, "centre_eV": -6.2, "lower_mark_eV": -10.5, "upper_mark_eV": -2.4}, "H 1s": {"electrons_per_atom": 0.6, "centre_eV": -6.81, "lower_mark_eV": -10.6, "upper_mark_eV": -4.0}, "Mn 3d": {"electrons_per_atom": 5.2, "centre_eV": -1.77, "lower_mark_eV": -4.9, "upper_mark_eV": -0.1}, "C 2p": {"electrons_per_atom": 2.5, "centre_eV": -6.65, "lower_mark_eV": -9.9, "upper_mark_eV": -3.5}, "O 2p": {"electrons_per_atom": 4.7, "centre_eV": -5.13, "lower_mark_eV": -9.3, "upper_mark_eV": -2.5}}, "shares_within_0.3_eV_of_the_valence_band_top_percent": {"Mn 3d": 68, "O 2p": 14, "N 2p": 9, "C 2p": 1, "H 1s": 1, "the rest": 8}, "shares_within_0.3_eV_of_the_conduction_band_bottom_percent": {"C 2p": 54, "O 2p": 29, "N 2p": 12, "Mn 3d": 1, "the rest": 4}, "shares_of_the_highest_filled_state_percent": {"Mn 3d": 66, "O 2p": 14, "N 2p": 10, "C 2p": 1, "the rest": 7}, "shares_of_the_lowest_empty_state_percent": {"C 2p": 56, "O 2p": 27, "N 2p": 13, "the rest": 3}, "other_spins_edge_below_the_valence_band_top_eV": 1.78, "other_spins_edge_above_the_conduction_band_bottom_eV": 0.02, "top_and_bottom_have_opposite_spins": false}, "structure": {"cell": {"a": 6.835, "b": 8.919, "c": 11.841, "alpha": 67.41, "beta": 80.04, "gamma": 72.45}, "sites": [["N", "2i", 0.1878, 0.8273, 0.9043], ["N", "2i", 0.2199, 0.5594, 0.4952], ["N", "2i", 0.3686, 0.6665, 0.8008], ["H", "2i", 0.0616, 0.2742, 0.482], ["H", "2i", 0.0909, 0.3932, 0.6481], ["H", "2i", 0.1026, 0.8104, 0.3893], ["H", "2i", 0.1599, 0.7738, 0.5404], ["H", "2i", 0.1938, 0.3895, 0.1224], ["H", "2i", 0.2376, 0.086, 0.7164], ["H", "2i", 0.3046, 0.0858, 0.0707], ["H", "2i", 0.2595, 0.483, 0.6815], ["H", "2i", 0.3604, 0.3246, 0.6157], ["H", "2i", 0.2947, 0.6305, 0.3105], ["H", "2i", 0.2512, 0.9816, 0.6147], ["H", "2i", 0.3807, 0.8849, 0.0973], ["H", "2i", 0.3659, 0.1354, 0.3645], ["H", "2i", 0.3794, 0.0164, 0.2718], ["H", "2i", 0.4441, 0.9129, 0.4268], ["H", "2i", 0.4589, 0.6326, 0.7289], ["Mn", "1a", 0, 0, 0], ["C", "2i", 0.098, 0.6263, 0.099], ["C", "2i", 0.0978, 0.7273, 0.4849], ["C", "2i", 0.1976, 0.6626, 0.9753], ["C", "2i", 0.2333, 0.4322, 0.617], ["C", "2i", 0.3139, 0.523, 0.3972], ["C", "2i", 0.2925, 0.8259, 0.7993], ["C", "2i", 0.3112, 0.56, 0.9113], ["C", "2i", 0.3224, 0.9759, 0.6928], ["C", "2i", 0.3699, 0.3756, 0.9432], ["C", "2i", 0.4519, 0.0226, 0.3444], ["O", "2i", 0.0038, 0.7441, 0.1346], ["O", "2i", 0.1114, 0.4703, 0.1696], ["O", "2i", 0.2614, 0.9837, 0.0865], ["O", "2i", 0.3071, 0.2894, 0.0498], ["O", "2i", 0.4173, 0.3803, 0.4012], ["O", "2i", 0.4751, 0.3175, 0.8655]], "relaxed_in": "r²SCAN+rVV10", "starting_structure": "a measured one from the Crystallography Open Database"}, "ground_state": {"method": "r²SCAN+rVV10", "program": "our DFT code", "energy_above_hull_meV_per_atom": 133, "magnetic_order": "ferromagnetic", "kind_of_order_is_decided_in_this_method": false}, "notes_on_the_results": {"notes": ["What a shell has below the lowest energy that is counted, as in the 2s bands of N, O and F, is left out, so its count can be short. That limit may run through a band here, so the marks and centres of N 2p and H 1s may depend on it.", "The remaining notes are on the crystal's structure and ground state.", "Its volume ends 9% smaller and its cell's a ends 7% shorter than in the measured structure from which it began. The calculation leaves out thermal and zero-point expansion.", "The magnetic order is undecided, since the lowest states are too close to rank with confidence."]}, "run_times": {"this_property": ["Our DFT code, r²SCAN+rVV10 single point with density of states (71 atoms, 48 k-points, 315-point k-mesh for the density of states, spin-polarised): 8.7 min on 16 vCPUs (Intel Xeon)."]}}